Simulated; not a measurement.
{"formula": "BaZrS3", "space_group": "Pnma", "property": "the band gap in LAK, TASK, mTASK or HLE17, semilocal stand-ins for a hybrid", "method": {"name": "a meta-GGA made for gaps, starting from the crystal as relaxed in r²SCAN+rVV10", "program": "VASP 6.6.1", "settings": {"functional": "mTASK"}, "run_in": "mTASK", "in_general": "Each meta-GGA is self-consistent on the ground state's structure and magnetic order, without spin–orbit coupling. Against measured gaps, our mean signed errors for s–p semiconductors and for insulators over 4.5 eV were: TASK +0.1 and −0.5 eV, mTASK +0.4 and +0.5, LAK −0.2 and −2.4, HLE17 −0.3 and −1.7, and r²SCAN −0.6 and −2.5. All were low for oxides with empty d shells, and TASK averaged −0.7 in oxides and fluorides. VASP gives the levels, and our own scripts find the band edges. Any check in GPAW calls Libxc through a wrapper of our own for LAK and HLE17, and makes some of its PAW files afresh."}, "structure": {"cell": {"a": 7.098, "b": 9.993, "c": 7.011}, "sites": [["Ba", "4c", 0.0467, 0.25, 0.4902], ["Zr", "4a", 0, 0, 0], ["S", "4c", 0.4951, 0.25, 0.5633], ["S", "8d", 0.2105, 0.533, 0.7105]], "relaxed_in": "r²SCAN+rVV10", "starting_structure": "a calculated one from the Materials Project"}, "values": {"band_gap_in_mTASK_in_eV": 1.97, "excess_of_the_least_direct_gap_over_the_band_gap_in_mTASK_in_eV": 0}, "notes_on_the_results": {"notes": ["Band gap in mTASK, by VASP, on the structure that r²SCAN+rVV10 gave: 1.97 eV, direct, at Γ.", "Band gap in r²SCAN+rVV10 itself, by our DFT code in the ground state: 1.33 eV, direct, at Γ."]}, "run_times": {"this_calculation": ["VASP, mTASK ground state and band-edge search (20 atoms, 24 k-points): 16 min on 16 vCPUs (AMD EPYC)."]}}